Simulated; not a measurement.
{"formula": "Gd2OSe2", "space_group": "Pnma", "property": "lattice thermal conductivity", "of": {"temperature_K": 600}, "method": {"name": "the phonons' Boltzmann equation with three-phonon, four-phonon and isotope scattering but none by spins, and wave-like tunnelling between branches, on forces from r²SCAN", "program": "The DFT code, phono3py 4.13 and FourPhonon 1.3, with our own scripts for the force constants", "known_error": "In our test of r²SCAN near 300 K on 44 crystals that are bonded in three dimensions, it lay typically 13% above single crystals' measured values and 50% above polycrystals', and one in ten was off by a factor of 2. None of those was a metal or a magnet, or held hydrogen."}, "notes": ["The conductivity is a mean over directions, for the perfect lattice as it is at 0 K, whether or not that survives to this temperature.", "The force constants were fitted to the forces in 70 randomly displaced supercells, with Born charges found by perturbation theory with PBEsol, on the crystal as relaxed in that.", "The forces are those of the antiferromagnetic state that was calculated, at 0 K. Heat that the spins carry is left out, and so is their scattering of phonons. That scattering would lower the lattice's part, above all where the spins are disordered. In our test at 300 K, MnF₂, MnO and MnTe, and NiO and Fe₂O₃ with a U, came out at 0.7 to 1.4 times their measured conductivities, but Cr₂O₃ at 3.4 times.", "The strongest bonds set the cubic forces' share, which says little of a loosely held atom.", "The carriers' medians are weighted by the heat that each mode carries, and that of the free path needn't be the product of the other two. These medians follow whichever modes still carry the heat, so more scattering can raise them.", "The carriers' speed along a direction is only its part that way, and the figures that name no direction are of the mean.", "Branches are counted from the lowest at each wavevector.", "The phonons' mesh has 315 wavevectors, and a listed mode's share of the heat is that of all its equivalent wavevectors together. The modes nearest Γ also stand for the longer waves that the mesh misses, so their shares, and those of the lowest frequencies, depend on the mesh.", "Tunnelling between branches is in the conductivity, and is left out of the shares of the heat and of the medians.", "An element's sites are numbered in the order in which the structure lists them.", "The heat capacity and the diffusivity too are the vibrations' alone.", "Wavevectors q are in the reciprocal axes of the conventional cell.", "The remaining notes are on the crystal's structure and ground state.", "The gap in r²SCAN is typically 20 to 30% too narrow, by our tests.", "r²SCAN can choose the wrong magnetic order, or give one to a crystal that really has none."], "structure": {"cell": {"a": 16.209, "b": 3.962, "c": 7.074}, "sites": [["Gd", "4c", 0.0387, 0.25, 0.198], ["Gd", "4c", 0.1609, 0.25, 0.7593], ["O", "4c", 0.0304, 0.25, 0.8726], ["Se", "4c", 0.3196, 0.25, 0.5513], ["Se", "4c", 0.4012, 0.25, 0.0116]], "relaxed_in": "r²SCAN", "starting_structure": "a measured one from the Crystallography Open Database"}, "values": {"conductivity_W_per_m_K": 1.5, "conductivity_by_axis_W_per_m_K": {"a": 0.71, "b": 2.5, "c": 1.3}, "isotopically_pure_conductivity_W_per_m_K": 1.5, "conductivity_in_100_nm_grains_W_per_m_K": 1.2, "conductivity_by_axis_within_one_100_nm_grain_W_per_m_K": {"a": 0.55, "b": 2.1, "c": 1.0}, "frequency_below_which_heat_is_carried_in_100_nm_grains_cm-1": {"50%": 51, "90%": 155}, "percent_of_heat_by_the_lowest_three_branches_in_100_nm_grains": 37, "lattice_thermal_diffusivity_mm2_per_s": 0.83, "isochoric_heat_capacity_MJ_per_m3_K": 1.78, "heat_carriers": {"median_free_path_nm": 11, "median_speed_km_per_s": 1.9, "median_lifetime_ps": 5.9, "percent_of_heat_capacity_that_carries_half_the_heat": 1.2}, "heat_carriers_along_the_best_direction": {"median_speed_km_per_s": 1.6, "median_lifetime_ps": 3.9, "percent_of_heat_capacity_that_carries_half_the_heat": 1.5}, "heat_carriers_along_the_worst_direction": {"median_speed_km_per_s": 1.4, "median_lifetime_ps": 12, "percent_of_heat_capacity_that_carries_half_the_heat": 0.18}, "frequency_below_which_heat_is_carried_cm-1": {"50%": 41, "90%": 140}, "percent_of_heat_by_frequency_cm-1": {"0 to 20": 11, "20 to 40": 36, "40 to 60": 19, "60 to 80": 10, "80 to 100": 7, "100 to 120": 3, "120 to 140": 3, "140 to 160": 3, "160 to 180": 1, "180 to 200": 1, "over 200": 5}, "percent_of_heat_by_branch": {"1": 16, "2": 18, "3": 10, "4": 10, "5": 11, "6": 4, "7 to 60": 32}, "modes_that_carry_the_most_heat": [{"branch": 3, "at": "q = (0, 1/15, 0)", "equivalent_wavevectors": 2, "frequency_cm-1": 25, "speed_km_per_s": 4.3, "lifetime_ps": 24, "percent_of_heat": 3.1}, {"branch": 4, "at": "q = (0, 0, 1/7)", "equivalent_wavevectors": 2, "frequency_cm-1": 30, "speed_km_per_s": 4.3, "lifetime_ps": 18, "percent_of_heat": 3.0}, {"branch": 2, "at": "q = (1/3, 1/15, 1/7)", "equivalent_wavevectors": 8, "frequency_cm-1": 25, "speed_km_per_s": 2.4, "lifetime_ps": 19, "percent_of_heat": 2.8}, {"branch": 2, "at": "q = (0, 1/15, 1/7)", "equivalent_wavevectors": 4, "frequency_cm-1": 22, "speed_km_per_s": 2.5, "lifetime_ps": 27, "percent_of_heat": 2.4}, {"branch": 1, "at": "q = (0, 1/15, 0)", "equivalent_wavevectors": 2, "frequency_cm-1": 10, "speed_km_per_s": 2.0, "lifetime_ps": 82, "percent_of_heat": 2.2}, {"branch": 1, "at": "q = (1/3, 0, 0)", "equivalent_wavevectors": 2, "frequency_cm-1": 11, "speed_km_per_s": 1.6, "lifetime_ps": 92, "percent_of_heat": 2.2}, {"branch": 5, "at": "q = (1/3, 1/15, 0)", "equivalent_wavevectors": 4, "frequency_cm-1": 32, "speed_km_per_s": 3.4, "lifetime_ps": 12, "percent_of_heat": 2.0}, {"branch": 2, "at": "q = (1/3, 1/15, 0)", "equivalent_wavevectors": 4, "frequency_cm-1": 20, "speed_km_per_s": 2.2, "lifetime_ps": 24, "percent_of_heat": 1.7}], "heat_capacity_weighted_anharmonic_linewidth_percent_of_frequency": 3.3, "cubic_forces_at_classical_thermal_displacements_percent_of_harmonic": 23, "four_phonon_percent_of_heat_carrying_phonons_scattering": 10, "tunnelling_percent_of_conductivity": 13}, "ground_state": {"method": "r²SCAN", "program": "dft", "energy_above_hull_meV_per_atom": 0, "magnetic_order": "antiferromagnetic"}, "notes_on_the_results": {"notes": ["The conductivity would be 11% higher without four-phonon scattering, and 2% lower in the relaxation-time approximation.", "Our own correction for the longest sound waves, which phono3py's mesh samples poorly, gives 11% of the conductivity.", "The grains' walls are taken to scatter every phonon. The conductivity in grains includes 0.20 W/(m K) of tunnelling, which was calculated again with the walls' scattering added to the modes' widths. The values by axis within one grain include tunnelling.", "Tunnelling isn't calculated again for the mean values without four-phonon scattering and with one isotope of each element, but is held at 0.20 W/(m K).", "By the fitted force constants, the lowest optical mode at Γ is 24 cm⁻¹, moving the atoms mostly along b, with 69% of its kinetic energy on Gd (36% on Gd1 and 33% on Gd2) and 28% on Se (15% on Se2 and 13% on Se1); and the lowest mode of the waves that double the cell, at q = (1/2, 0, 0), is 16 cm⁻¹, moving the atoms mostly along b, with 66% of its kinetic energy on Gd (34% on Gd1 and 32% on Gd2) and 31% on Se (16% on Se2 and 15% on Se1). Under 40 cm⁻¹ the fit can be off by tens of cm⁻¹, and can hide a weak instability. A mode can be low because its atoms are heavy, so these shares needn't show which atom is held most loosely.", "A separate calculation of its harmonic spectrum, by frozen waves, found no imaginary mode at its own wavevectors.", "The remaining notes are on the crystal's structure and ground state.", "An estimate puts this formula's other structure higher. It rests on a stored DFT result in the DFT code's r²SCAN+rVV10, shifted by a fit to the scale of the DFT code's r²SCAN. Only the shift depends on a structure that a learned potential relaxed."]}, "run_times": {"this_property": ["Drawing of randomly displaced supercells: 2 s on 4 vCPUs (AMD EPYC).", "r²SCAN single point, 74 runs (spin-polarised): from 31 s (60 atoms, 4 k-points) to 5.3 min (100 atoms, 12 k-points) on 16 vCPUs, summing to 1.7 h.", "PBEsol single point (20 atoms, 24 k-points, spin-polarised): 32 s on 4 vCPUs (AMD EPYC).", "PBEsol single point (20 atoms, 100 k-points, spin-polarised): 25 s on 16 vCPUs (AMD EPYC).", "PBEsol relaxation (20 atoms, 24 k-points, spin-polarised, 6 steps): 20 s on 16 vCPUs (AMD EPYC).", "PBEsol single point with band energies, 2 runs (20 atoms, 100 k-points, spin-polarised): 27 s (bands at 5 k-points) and 52 s (bands at 68 k-points) on 16 vCPUs (AMD EPYC).", "PBEsol DFPT permittivity and Born charges with their ground state (20 atoms, 48 k-points, further k-points of its own for the field's response, spin-polarised): 4.7 min on 16 vCPUs (AMD EPYC).", "phono3py and FourPhonon, phonon Boltzmann transport with three-phonon scattering and randomly sampled four-phonon processes, after a fit of force constants to given forces (20 atoms, 315 three-phonon q-points): 3.5 min on 16 vCPUs (Intel Xeon).", "Together these used 29 vCPU-hours."]}}